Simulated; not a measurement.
{"formula": "NaRu2(P2O7)2", "space_group": "P-1", "property": "magnetic ground state among collinear orders", "method": {"name": "r²SCAN", "program": "dft", "known_error": "On oxides and halides that come out as metals without a U in our tests, it told rightly whether a magnet has a net moment or is an antiferromagnet in 25 of 44, and gave moments to 32 of 38 that have no magnetic order. Its competing phases and elements may have used any of our builds. Put on one zero, their energies agreed within 0.13 meV per atom in nine of ten, but about one magnetic run in fifty ended in another state."}, "notes": ["The moments are spins alone, and a site's is that within a sphere whose radius is about 0.4 of its atom's shortest bond. That holds only a third to three quarters of a 4d or 5d ion's spin.", "A label such as Ru1 counts that element's sites, in the structure's order.", "Without a U, r²SCAN can turn an insulating oxide or halide with moments into a metal.", "r²SCAN can give a metal moments that are too large, or that the real one lacks, and can choose the wrong order."], "caution": "Some of these results are doubtful; see the notes after them.", "values": {"magnetic_order": "ferromagnetic", "kind_of_order_is_decided_in_this_method": true, "net_moment_μB_per_formula_unit": 3.0, "magnetisation_T": 0.14, "site_moments_μB": {"Ru1": 0.88, "Ru2": 0.87, "O5": 0.05, "O6": 0.07}, "spin_polarisation_at_fermi_level_percent": -100, "whole_band_gap_of_the_insulating_spin_eV": 2.37, "list_of_orders": [{"order": "parallel spins", "energy_meV_per_magnetic_atom": 0}, {"order": "spins opposed in none of the Ru1–Ru1 pairs at 4.80 Å, none of the Ru1–Ru2 pairs at 5.27 Å, all at 5.50 Å and all of the Ru1–Ru1 pairs at 7.03 Å", "energy_meV_per_magnetic_atom": 4.4}, {"order": "spins opposed in none of the Ru1–Ru1 pairs at 4.80 Å, half of the Ru1–Ru2 pairs at 5.27 Å, half at 5.50 Å and none of the Ru1–Ru1 pairs at 7.03 Å", "energy_meV_per_magnetic_atom": 6.0}, {"order": "spins opposed in all of the Ru1–Ru1 pairs at 4.80 Å, none of the Ru1–Ru2 pairs at 5.27 Å, all at 5.50 Å and none of the Ru1–Ru1 pairs at 7.03 Å", "energy_meV_per_magnetic_atom": 18.7}]}, "structure": {"cell": {"a": 4.797, "b": 7.027, "c": 7.914, "alpha": 91, "beta": 92.28, "gamma": 106.51}, "sites": [["Na", "1a", 0, 0, 0], ["Ru", "1b", 0, 0, 0.5], ["Ru", "1e", 0.5, 0.5, 0], ["P", "2i", 0.0298, 0.6259, 0.7562], ["P", "2i", 0.3797, 0.7667, 0.3002], ["O", "2i", 0.1161, 0.8046, 0.6487], ["O", "2i", 0.1187, 0.3329, 0.0844], ["O", "2i", 0.1812, 0.9031, 0.2987], ["O", "2i", 0.1958, 0.5484, 0.3506], ["O", "2i", 0.2971, 0.5563, 0.7955], ["O", "2i", 0.3796, 0.1873, 0.5622], ["O", "2i", 0.4811, 0.7565, 0.12]], "relaxed_in": "r²SCAN", "starting_structure": "a calculated one from the Materials Project"}, "ground_state": {"method": "r²SCAN", "program": "dft", "energy_above_hull_meV_per_atom": 0}, "notes_on_the_results": {"notes": ["By their coarse meshes of k-points, the list's energies can be several meV off.", "The polarisation is averaged over about 0.1 eV, and is negative since it favours the minority spin.", "The crystal's relaxation began in space group P1 with 21 atoms in the primitive cell, and ended within 0.03 Å of the higher symmetry of space group P-1.", "This is the lowest state found from 14 collinear starts. The list's distances and energies, per Ru, are from rougher runs with fewer k-points, on the structure relaxed from parallel spins. With the two compared states relaxed and with the full k-points, the best other state lies 4.2 meV per Ru higher. The list leaves out further states, from +6.3 up.", "It is a half-metal, with its gap in the majority spin.", "The ground state leaves out spin–orbit coupling, which is strong on Ru, and can change or remove the moments, and with them the order and any gap."]}}